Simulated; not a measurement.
{"material": "amorphous Mg₀.₇Zr₀.₃O₁.₃ on GaN", "family": "amorphous insulators on GaN and silicon carbide", "design": {"channel": "GaN", "host": "Mg", "guest": "Zr", "share": 0.3, "nitrogen": 0}, "what": "one cell of amorphous Mg₀.₇Zr₀.₃O₁.₃", "formula": "Mg35Zr15O65", "method": "Quenched from the melt with the learned potential PET-MAD, which also gave the vibrations, and relaxed with its cell in r²SCAN (our DFT code). The gap with vibrations is from one snapshot, so its difference from the gap at rest is noisy. A gap is at Γ. It passes over one filled level for every 20 anions, and up to as many empty ones that are spread over fewer than ten atoms. The optical permittivity is from r²SCAN in VASP.", "check_against_measurements": {"summary": "Barriers for holes were compared with 18 photoemission values from three groups, mostly of simple oxides on GaN. A change of insulator within one group's values was 0.63 eV off, against 1.03 eV for predicting no change, but among the metal oxides alone it was hardly better than predicting no change. Barriers for electrons failed the same check (1.6 eV off, no better than no change), and oxynitrides, the interface's own dipole and the other properties are unchecked.", "properties": {"barrier for holes": {"bar": "missed, with an error in a change of 0.63 eV, where 0.5 was allowed and predicting no change gives 1.03", "least_change_taken_as_resolved": "0.65 eV"}}, "failed": {"barrier for electrons": "an error in a change of 1.63 eV, against a bar of 0.50 and 1.60 for predicting no change"}}, "known_limit": "Against 12 measured cases on GaN and SiC, ten of this method's conduction edges were within about 0.8 eV, as often high as low. MgO's was about 3 eV too low, and that of an oxide of Al and Ti 1.5 eV too high. So a change in the barrier for electrons between insulators was no better than predicting none.", "caveats": ["By our own rule, a cell is partly crystallised if its cations' strongest Bragg peak is over half a perfect crystal's. Glassy ones have 0.15 to 0.4 of it, and some lie between.", "The hybrid's gaps of these glasses can miss those of real films by about 2 eV either way. Silica's is 9.9 eV against a measured 8.9 (Afanas'ev and Stesmans, 2000), and MgO's barriers on GaN are 2.3 eV for holes and 0.1 for electrons, against a measured 1.2 and 2.8 (Supardan and colleagues, 2019)."], "quench_ps": 14.4, "partly_crystallised": false, "density_g_cm3": 3.9, "optical_permittivity_zz": 3.488, "gap_ev": {"r2scan": 4.123, "hse06": 5.143, "dielectric_dependent_pbe0": 6.23, "dielectric_dependent_pbe0_with_vibrations": 6.026}, "cations": {"Mg": {"anions_around": 4.829, "median_bond_angstrom": 2.034}, "Zr": {"anions_around": 6.133, "median_bond_angstrom": 2.111}}, "largest_force_left_ev_angstrom": 0.04, "structure_from_learned_potential": {"lattice_angstrom": [[11.159, 0.0, 0.0], [0.0, 11.159, 0.0], [0.0, 0.0, 11.159]], "sites_fractional": [["O", 0.7553, 0.461, 0.5149], ["O", 0.1202, 0.2262, 0.7849], ["Zr", 0.7229, 0.5432, 0.341], ["O", 0.4874, 0.5902, 0.1446], ["Mg", 0.3763, 0.5897, 0.9772], ["Mg", 0.6037, 0.7904, 0.3445], ["Mg", 0.6351, 0.8549, 0.6419], ["Mg", 0.0581, 0.9761, 0.3476], ["O", 0.4798, 0.2649, 0.1573], ["Zr", 0.1877, 0.5427, 0.7153], ["O", 0.9977, 0.9827, 0.852], ["Mg", 0.3681, 0.2896, 0.6381], ["Zr", 0.9165, 0.6682, 0.7475], ["O", 0.742, 0.7126, 0.2632], ["Mg", 0.6797, 0.5941, 0.6187], ["Mg", 0.0619, 0.5395, 0.2649], ["Mg", 0.7018, 0.4525, 0.8498], ["O", 0.1163, 0.4644, 0.8664], ["O", 0.1744, 0.3795, 0.5937], ["Mg", 0.6024, 0.3641, 0.5402], ["O", 0.0917, 0.4, 0.3851], ["Mg", 0.7993, 0.1796, 0.5972], ["O", 0.3704, 0.3973, 0.9951], ["Mg", 0.4835, 0.3606, 0.8567], ["O", 0.4274, 0.3616, 0.4904], ["O", 0.1791, 0.9388, 0.0006], ["Mg", 0.2366, 0.3267, 0.8767], ["Zr", 0.5247, 0.0865, 0.1545], ["O", 0.5877, 0.4418, 0.6965], ["O", 0.0412, 0.8456, 0.4745], ["O", 0.2272, 0.2139, 0.2499], ["O", 0.3031, 0.8295, 0.587], ["O", 0.6903, 0.1025, 0.2314], ["Mg", 0.2749, 0.1089, 0.3846], ["O", 0.6236, 0.3884, 0.3007], ["O", 0.9436, 0.2754, 0.6304], ["O", 0.0781, 0.3767, 0.1489], ["O", 0.6672, 0.8963, 0.47], ["O", 0.8148, 0.7485, 0.6134], ["Mg", 0.2226, 0.7842, 0.4176], ["Mg", 0.3888, 0.9128, 0.2776], ["Mg", 0.435, 0.7063, 0.5212], ["Zr", 0.8319, 0.6984, 0.1077], ["Zr", 0.8579, 0.8872, 0.4904], ["O", 0.663, 0.2061, 0.4895], ["O", 0.7516, 0.6071, 0.7892], ["O", 0.9677, 0.7068, 0.921], ["O", 0.0945, 0.7053, 0.7025], ["Mg", 0.2017, 0.0709, 0.1274], ["O", 0.2186, 0.194, 0.9958], ["Mg", 0.5422, 0.7483, 0.0978], ["Mg", 0.9864, 0.3592, 0.789], ["Zr", 0.5679, 0.4295, 0.1008], ["O", 0.4029, 0.7537, 0.3519], ["O", 0.8969, 0.868, 0.1056], ["O", 0.9714, 0.51, 0.6736], ["O", 0.0366, 0.077, 0.1931], ["O", 0.3426, 0.4306, 0.2798], ["Mg", 0.3686, 0.9275, 0.9812], ["Mg", 0.3383, 0.6128, 0.2401], ["O", 0.6057, 0.6365, 0.4518], ["Zr", 0.9377, 0.4237, 0.5026], ["O", 0.7387, 0.5055, 0.1326], ["Mg", 0.3719, 0.7918, 0.771], ["O", 0.518, 0.998, 0.6319], ["O", 0.3067, 0.6353, 0.8143], ["O", 0.4547, 0.0931, 0.3442], ["O", 0.2941, 0.1566, 0.5541], ["Mg", 0.0199, 0.8669, 0.9789], ["O", 0.861, 0.3697, 0.9102], ["O", 0.0852, 0.135, 0.4279], ["O", 0.9679, 0.5797, 0.1196], ["Mg", 0.3361, 0.0015, 0.6334], ["Mg", 0.0917, 0.5836, 0.9958], ["O", 0.5287, 0.7125, 0.6869], ["O", 0.5426, 0.5347, 0.9127], ["Mg", 0.4451, 0.5471, 0.7217], ["O", 0.879, 0.9734, 0.335], ["O", 0.6865, 0.9093, 0.8006], ["O", 0.5533, 0.8887, 0.2016], ["Zr", 0.0311, 0.2482, 0.2797], ["Mg", 0.6874, 0.9217, 0.9749], ["Mg", 0.5785, 0.0543, 0.467], ["Zr", 0.2639, 0.4581, 0.4466], ["Mg", 0.7675, 0.2228, 0.9345], ["Mg", 0.4647, 0.2966, 0.3313], ["Mg", 0.7375, 0.2462, 0.3234], ["O", 0.905, 0.5437, 0.3619], ["O", 0.5431, 0.0302, 0.9729], ["O", 0.3631, 0.0091, 0.1339], ["Zr", 0.5614, 0.0758, 0.7914], ["Mg", 0.6077, 0.6964, 0.8609], ["O", 0.7256, 0.1561, 0.768], ["O", 0.8899, 0.2812, 0.4003], ["Mg", 0.1279, 0.8552, 0.6268], ["O", 0.3358, 0.4122, 0.7585], ["O", 0.7959, 0.0589, 0.9902], ["O", 0.2355, 0.571, 0.0971], ["O", 0.3343, 0.9694, 0.8117], ["O", 0.228, 0.9433, 0.3356], ["Mg", 0.8959, 0.409, 0.0843], ["Zr", 0.1128, 0.1879, 0.5991], ["O", 0.1481, 0.0218, 0.6701], ["O", 0.4477, 0.7733, 0.949], ["O", 0.6265, 0.3233, 0.9607], ["Zr", 0.1618, 0.0569, 0.8575], ["O", 0.8624, 0.014, 0.6099], ["O", 0.452, 0.2091, 0.7707], ["Mg", 0.838, 0.0104, 0.7894], ["Zr", 0.2613, 0.3523, 0.1318], ["Zr", 0.8557, 0.0488, 0.164], ["O", 0.6916, 0.7501, 0.0066], ["O", 0.8708, 0.2448, 0.1697], ["O", 0.1979, 0.6146, 0.3596], ["O", 0.3243, 0.575, 0.5748]]}, "structure_after_r2scan": {"lattice_angstrom": [[11.035, 0.151, -0.127], [0.151, 11.153, -0.167], [-0.127, -0.167, 11.279]], "sites_fractional": [["O", 0.7629, 0.4594, 0.5111], ["O", 0.1163, 0.2298, 0.785], ["Zr", 0.7336, 0.5399, 0.3428], ["O", 0.4941, 0.5871, 0.1426], ["Mg", 0.3751, 0.5987, 0.9724], ["Mg", 0.6005, 0.7832, 0.3465], ["Mg", 0.6387, 0.8506, 0.6408], ["Mg", 0.0571, 0.9823, 0.3548], ["O", 0.4699, 0.2574, 0.1556], ["Zr", 0.1836, 0.5442, 0.7136], ["O", 0.9979, 0.9821, 0.8473], ["Mg", 0.388, 0.2884, 0.639], ["Zr", 0.9121, 0.6732, 0.7494], ["O", 0.7439, 0.7088, 0.2649], ["Mg", 0.6798, 0.5881, 0.6173], ["Mg", 0.0609, 0.5433, 0.2674], ["Mg", 0.6973, 0.4481, 0.8439], ["O", 0.1136, 0.4725, 0.864], ["O", 0.1551, 0.39, 0.5839], ["Mg", 0.6038, 0.371, 0.5202], ["O", 0.0958, 0.4018, 0.3736], ["Mg", 0.7904, 0.1815, 0.6194], ["O", 0.3604, 0.4032, 0.9959], ["Mg", 0.477, 0.363, 0.8691], ["O", 0.4216, 0.3548, 0.484], ["O", 0.1804, 0.9424, 0.993], ["Mg", 0.2329, 0.3317, 0.8742], ["Zr", 0.5226, 0.077, 0.1597], ["O", 0.5876, 0.4341, 0.6815], ["O", 0.0397, 0.849, 0.4728], ["O", 0.2329, 0.2057, 0.2502], ["O", 0.3018, 0.8271, 0.5879], ["O", 0.6922, 0.1121, 0.2232], ["Mg", 0.2753, 0.1113, 0.3905], ["O", 0.6181, 0.3811, 0.3108], ["O", 0.9384, 0.2761, 0.6221], ["O", 0.0881, 0.3756, 0.1431], ["O", 0.6625, 0.8944, 0.4696], ["O", 0.8121, 0.7567, 0.6174], ["Mg", 0.2225, 0.7863, 0.4185], ["Mg", 0.3873, 0.909, 0.2799], ["Mg", 0.4357, 0.7003, 0.5211], ["Zr", 0.8391, 0.704, 0.1141], ["Zr", 0.8543, 0.8912, 0.4893], ["O", 0.6654, 0.2032, 0.4959], ["O", 0.7511, 0.6015, 0.7854], ["O", 0.9633, 0.7122, 0.9236], ["O", 0.0882, 0.7093, 0.7025], ["Mg", 0.2002, 0.0648, 0.1259], ["O", 0.2207, 0.192, 0.9952], ["Mg", 0.5469, 0.744, 0.0974], ["Mg", 0.9807, 0.3665, 0.7856], ["Zr", 0.572, 0.4215, 0.1193], ["O", 0.4065, 0.7526, 0.3534], ["O", 0.9112, 0.8653, 0.1176], ["O", 0.9686, 0.5138, 0.6735], ["O", 0.0407, 0.0705, 0.199], ["O", 0.3408, 0.4325, 0.2723], ["Mg", 0.3674, 0.9243, 0.9794], ["Mg", 0.3372, 0.6155, 0.2339], ["O", 0.6081, 0.6316, 0.4505], ["Zr", 0.9509, 0.4239, 0.5013], ["O", 0.7427, 0.4888, 0.15], ["Mg", 0.3731, 0.7901, 0.7647], ["O", 0.5171, 0.0005, 0.6347], ["O", 0.3056, 0.6395, 0.8088], ["O", 0.457, 0.0937, 0.3465], ["O", 0.2971, 0.1586, 0.5618], ["Mg", 0.0208, 0.871, 0.9777], ["O", 0.8571, 0.3672, 0.9058], ["O", 0.0865, 0.1467, 0.4274], ["O", 0.969, 0.576, 0.1177], ["Mg", 0.3334, 0.9994, 0.6334], ["Mg", 0.094, 0.5949, 0.9954], ["O", 0.53, 0.7106, 0.683], ["O", 0.5345, 0.5356, 0.8922], ["Mg", 0.4469, 0.5436, 0.7242], ["O", 0.8739, 0.9862, 0.3418], ["O", 0.682, 0.9035, 0.8034], ["O", 0.5564, 0.8856, 0.2048], ["Zr", 0.0346, 0.2509, 0.2691], ["Mg", 0.6828, 0.9155, 0.9742], ["Mg", 0.5763, 0.0541, 0.4757], ["Zr", 0.2637, 0.46, 0.4421], ["Mg", 0.7726, 0.2202, 0.9523], ["Mg", 0.4573, 0.2894, 0.3277], ["Mg", 0.7337, 0.2383, 0.3392], ["O", 0.9139, 0.5561, 0.374], ["O", 0.5403, 0.0295, 0.979], ["O", 0.361, 0.9986, 0.1367], ["Zr", 0.556, 0.072, 0.7993], ["Mg", 0.6082, 0.6944, 0.858], ["O", 0.7199, 0.1534, 0.7822], ["O", 0.8911, 0.2984, 0.3744], ["Mg", 0.1239, 0.8543, 0.6273], ["O", 0.331, 0.4106, 0.7539], ["O", 0.7985, 0.0444, 0.9913], ["O", 0.2397, 0.6229, 0.0869], ["O", 0.337, 0.9696, 0.8107], ["O", 0.2305, 0.9455, 0.3462], ["Mg", 0.9017, 0.4071, 0.0766], ["Zr", 0.1137, 0.1909, 0.6005], ["O", 0.1462, 0.0236, 0.6671], ["O", 0.4575, 0.775, 0.9455], ["O", 0.6258, 0.3278, 0.972], ["Zr", 0.1603, 0.058, 0.8538], ["O", 0.8532, 0.0135, 0.6158], ["O", 0.4489, 0.2102, 0.7839], ["Mg", 0.8319, 0.0051, 0.7948], ["Zr", 0.2694, 0.3318, 0.1279], ["Zr", 0.8589, 0.0484, 0.1645], ["O", 0.6976, 0.745, 0.0084], ["O", 0.8838, 0.2368, 0.1403], ["O", 0.2001, 0.6169, 0.3575], ["O", 0.3236, 0.5725, 0.5737]]}, "run_times": ["r²SCAN and HSE06 on the channel's crystal in our DFT code (4 atoms): 11 s on 16 vCPUs (Intel Xeon).", "melt, quench and vibrations of the glass with PET-MAD, 6 runs (115 atoms): 1,404 to 2,401 s each on 4 vCPUs (AMD EPYC, Intel Xeon).", "r²SCAN relaxation of the glass in our DFT code, 6 runs (115 atoms): 132 to 711 s each on 16 vCPUs (AMD EPYC, Intel Xeon).", "levels of the glass in our DFT code, once with HSE06 and twice with dielectric-dependent PBE0, 6 runs (115 atoms): 248 to 459 s each on 16 vCPUs (AMD EPYC, Intel Xeon).", "melt and quench of the insulator on the channel with PET-MAD, 10 runs (299 atoms): 1,147 to 2,845 s each on 16 vCPUs (AMD EPYC).", "r²SCAN relaxation of the stack in our DFT code, 10 runs (389 atoms): 342 to 2,267 s each on 16 vCPUs (AMD EPYC, Intel Xeon)."]}